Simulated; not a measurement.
{"formula": "TaFeSi2", "space_group": "Immm", "property": "Bader charges", "method": {"name": "r²SCAN, with Bader's analysis of the density", "program": "our DFT code", "known_error": "In our tests on over 100 crystals, our DFT code's and VASP's mean charges of an element differed by 0.01 e in the median, and by about 0.3 e at most, in perchlorates, where our DFT code's match a calculation with all the electrons."}, "notes": ["Sites are numbered by element in the order of the structure's list, and are given only where an element's atoms differ by 0.05 e or more.", "A Bader charge is not an oxidation state: in a salt it's usually smaller, and in an alloy it also counts how the atoms share the space.", "Our own script averages the atoms' charges, and gives any maximum of the density on a bond between two like atoms of a non-metal or metalloid to those atoms.", "Electrons between the atoms, as in an electride, count as an atom's unless the density has a maximum there.", "The values leave out spin–orbit coupling.", "The remaining notes are on the crystal's structure and ground state.", "r²SCAN puts the magnetic metals Cr, Fe and Co too low in energy beside many of their compounds, so one that has been made can seem unstable, most of all where that element is among its competing phases.", "r²SCAN can give a metal moments that are too large, or that the real one lacks, and can choose the wrong order."], "structure": {"cell": {"a": 5.032, "b": 7.529, "c": 16.38}, "sites": [["Ta", "4i", 0, 0, 0.1414], ["Ta", "8l", 0, 0.2616, 0.4063], ["Fe", "4g", 0, 0.2508, 0], ["Fe", "8k", 0.25, 0.25, 0.25], ["Si", "4e", 0.2595, 0, 0], ["Si", "4f", 0.2595, 0.5, 0], ["Si", "4i", 0, 0, 0.2995], ["Si", "4j", 0.5, 0, 0.2131], ["Si", "8l", 0, 0.3461, 0.1365]], "relaxed_in": "r²SCAN", "starting_structure": "a calculated one from the Open Quantum Materials Database"}, "values": {"mean_charges_e": {"Ta": 1.14, "Fe": -0.45, "Si": -0.34}, "charges_of_unlike_sites_e": {"Ta1": 1.19, "Ta2": 1.11, "Fe1": -0.64, "Fe2": -0.36, "Si1": -0.73, "Si2": -0.17, "Si3": -0.29, "Si4": -0.32, "Si5": -0.27}, "mean_basin_volumes_Å3": {"Ta": 13.6, "Fe": 11.3, "Si": 13.4}}, "ground_state": {"method": "r²SCAN", "program": "our DFT code", "energy_above_hull_meV_per_atom": 25, "magnetic_order": "antiferromagnetic"}, "run_times": {"this_property": ["Our DFT code, r²SCAN single point with Bader charges (24 atoms, 320 k-points, spin-polarised): 2.6 min on 16 vCPUs (AMD EPYC)."]}}